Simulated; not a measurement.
{"formula": "YCo3B2", "space_group": "P6/mmm", "property": "sound speeds, the Debye temperature, and rough estimates of the thermal conductivity", "method": {"name": "Christoffel's equation for sound, starting from the crystal as relaxed in r²SCAN", "program": "dft", "run_in": "r²SCAN", "by_quantity": ["Debye temperature, longitudinal speed of sound, transverse speed of sound: r²SCAN, from the elastic constants"], "in_general": "The elastic constants, from strained cells in the ground state's own method, give the speeds and the Debye temperature. Cahill's model gives the conductivity of a glass, and Slack's formula a rough one for the crystal, with no scattering calculated and the anharmonicity guessed from Poisson's ratio. In our test on 51 measured crystals, with r²SCAN's elastic constants, Slack's was typically off by a factor of 2.6, either way. The ground state's own program gives the stresses. Our own scripts fit the elastic constants to them, and apply the published formulas."}, "structure": {"cell": {"a": 5.032, "c": 2.942}, "sites": [["Y", "1a", 0, 0, 0], ["Co", "3g", 0.5, 0, 0.5], ["B", "2c", "1/3", "2/3", 0]], "relaxed_in": "r²SCAN", "starting_structure": "a measured one from the Crystallography Open Database"}, "values": {"longitudinal_sound_speed_of_a_polycrystal_in_km/s": 7.28, "shear_sound_speed_of_a_polycrystal_in_km/s": 4.33, "Debye_mean_of_the_sound_speeds_in_km/s": 4.79, "highest_sound_speed_in_any_direction_in_km/s": 7.4, "lowest_sound_speed_in_any_direction_in_km/s": 3.99, "acoustic_impedance_of_a_polycrystal_in_MRayl": 53.8, "Debye_temperature_from_the_elastic_constants_in_K": 646, "least_lattice_thermal_conductivity_at_300_K_by_Cahill's_model_in_W/(m_K)": 1.41, "lattice_thermal_conductivity_at_300_K_by_Slack's_formula_in_W/(m_K)": null}, "notes_on_the_results": {"notes": ["Sound, from the elastic constants by the DFT code's r²SCAN: in a polycrystal 7.28 km/s lengthwise and 4.33 in shear, from a bulk modulus of 206 GPa, a shear modulus of 139 GPa and a density of 7.40 g/cm³. Its acoustic impedance is 53.8 MRayl.", "The three waves' speeds in km/s are 7.37, 4.53 and 4.42 along a; 6.74, 4.42 and 4.42 along c. Over all directions they range from 3.99 to 7.40.", "Debye temperature: 646 K, from a mean speed of 4.79 km/s, which is over the single crystal's directions and weights the slowest waves most.", "Cahill's model gives 1.41 W/(m K) at 300 K for the conductivity that its lattice would have as a glass, which is roughly the least that it could have.", "In r²SCAN it is a metal, whose electrons carry and scatter heat, so Slack's estimate is left out."]}, "run_times": {"this_calculation": ["r²SCAN relaxation in a fixed cell for the elastic constants, 4 runs (12 atoms, 2,576 k-points, spin-polarised): from 3.5 min (2 steps) to 17 min (6 steps) on 16 vCPUs (Intel Xeon), summing to 43 min.", "r²SCAN relaxation in a fixed cell for the elastic constants, 3 runs (12 atoms, 2,576 k-points, spin-polarised, 3 steps): 1.9 to 2.2 min each on one H100 GPU, summing to 6.1 min.", "Together these used 12 vCPU-hours and 6.1 min of an H100."]}}